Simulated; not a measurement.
{"formula": "Au2Al", "space_group": "Pnma", "property": "phonon spectrum", "method": {"name": "harmonic phonons by finite displacements in r²SCAN", "program": "The DFT code for the forces and phonopy 4.13 for the interpolation, with our own scripts for the force constants and sums", "known_error": "In our tests on crystals that r²SCAN makes metals without moments, the entropy at 298 K was typically 2% from the measured one and at worst 13% too low (13 crystals), the highest optical frequency at Γ, without any longitudinal shift, typically 4% and at worst 14% (14), and the zone's boundary wasn't tested."}, "notes": ["The force constants are from frozen waves at 9 distinct wavevectors, on a superlattice that is at least 12 Å across.", "The electrons are smeared by 0.15 eV, which weakens any anomaly that comes from the Fermi surface.", "The sums over the modes are given whether or not the crystal survives to each temperature, and leave out anharmonicity, thermal expansion and the electrons' part.", "The k-points can move a metal's low modes far: in our tests a denser mesh raised one by half in one metal, and made a large imaginary one real in another.", "An instability that the Fermi surface causes between the calculated wavevectors could be missed, as could a weak one to a uniform strain.", "The Debye temperature is that of a Debye spectrum with the same mean frequency, and can lie far from the usual one, which rests on the sound waves.", "The dispersion's lines are in the reciprocal axes of the conventional cell, and run from Γ up to the wave that doubles the primitive cell. A point with * is interpolated, which is least sure for the lowest branches, and can make a real mode imaginary.", "Wavevectors q are in the reciprocal axes of the conventional cell.", "The values leave out spin–orbit coupling."], "structure": {"cell": {"a": 6.801, "b": 3.245, "c": 8.959}, "sites": [["Au", "4c", 0.0851, 0.25, 0.1153], ["Au", "4c", 0.1491, 0.25, 0.4231], ["Al", "4c", 0.1333, 0.25, 0.7222]], "relaxed_in": "r²SCAN", "starting_structure": "a calculated one from the Materials Project"}, "values": {"has_imaginary_modes": false, "highest_frequency_cm-1": 307, "optical_frequencies_at_gamma_cm-1": [36, 39, 44, 48, 49, 55, 58, 58, 65, 70, 74, 77, 84, 91, 91, 92, 102, 124, 126, 136, 150, 170, 180, 188, 188, 189, 195, 203, 226, 257, 263, 295, 306], "frequencies_at_zone_boundary_cm-1": {"q = (0, 0, 1/2)": [27, 27, 29, 29, 47, 47, 52, 52, 57, 57, 62, 62, 66, 66, 72, 72, 89, 89, 110, 110, 116, 116, 142, 142, 175, 175, 188, 188, 192, 192, 217, 217, 261, 261, 305, 305], "q = (1/2, 0, 0)": [33, 33, 36, 36, 43, 43, 52, 52, 62, 62, 66, 66, 70, 70, 76, 76, 92, 92, 97, 97, 126, 126, 137, 137, 190, 190, 191, 191, 197, 197, 208, 208, 276, 276, 289, 289], "q = (0, 1/2, 0)": [33, 33, 43, 43, 49, 49, 54, 54, 66, 66, 68, 68, 78, 78, 80, 80, 91, 91, 103, 103, 131, 131, 132, 132, 163, 163, 182, 182, 237, 237, 257, 257, 266, 266, 277, 277], "q = (0, 1/2, 1/2)": [34, 34, 42, 42, 48, 48, 51, 51, 54, 54, 66, 66, 70, 70, 94, 94, 97, 97, 110, 110, 121, 121, 130, 130, 163, 163, 183, 183, 236, 236, 256, 256, 264, 264, 283, 283], "q = (1/2, 0, 1/2)": [36, 36, 41, 41, 41, 41, 46, 46, 62, 62, 63, 63, 69, 69, 81, 81, 95, 95, 108, 108, 116, 116, 135, 135, 190, 190, 191, 191, 196, 196, 211, 211, 279, 279, 288, 288], "q = (1/2, 1/2, 1/2)": [40, 40, 40, 40, 52, 52, 52, 52, 76, 76, 76, 76, 82, 82, 82, 82, 96, 96, 96, 96, 127, 127, 127, 127, 175, 175, 175, 175, 256, 256, 256, 256, 263, 263, 263, 263], "q = (1/2, 1/2, 0)": [41, 41, 41, 41, 53, 53, 53, 53, 75, 75, 75, 75, 83, 83, 83, 83, 89, 89, 89, 89, 130, 130, 130, 130, 175, 175, 175, 175, 258, 258, 258, 258, 262, 262, 262, 262]}, "dispersion_cm-1": {"(ζ, 0, 0)": {"ζ = 0": [0, 0, 0, 36, 39, 44, 48, 49, 55, 58, 58, 65, 70, 74, 77, 84, 91, 91, 92, 102, 124, 126, 136, 150, 170, 180, 188, 188, 189, 195, 203, 226, 257, 263, 295, 306], "ζ = 1/4*": [18, 20, 38, 38, 43, 44, 49, 49, 54, 55, 63, 66, 66, 72, 75, 86, 88, 94, 95, 99, 124, 125, 136, 144, 184, 188, 188, 189, 190, 194, 202, 222, 262, 271, 290, 302], "ζ = 1/2": [33, 33, 36, 36, 43, 43, 52, 52, 62, 62, 66, 66, 70, 70, 76, 76, 92, 92, 97, 97, 126, 126, 137, 137, 190, 190, 191, 191, 197, 197, 208, 208, 276, 276, 289, 289]}, "(0, ζ, 0)": {"ζ = 0": [0, 0, 0, 36, 39, 44, 48, 49, 55, 58, 58, 65, 70, 74, 77, 84, 91, 91, 92, 102, 124, 126, 136, 150, 170, 180, 188, 188, 189, 195, 203, 226, 257, 263, 295, 306], "ζ = 1/4*": [34, 37, 37, 39, 46, 52, 54, 60, 62, 64, 65, 69, 71, 75, 77, 89, 91, 92, 94, 96, 119, 127, 137, 137, 165, 173, 194, 205, 215, 216, 237, 248, 256, 262, 277, 285], "ζ = 1/2": [33, 33, 43, 43, 49, 49, 54, 54, 66, 66, 68, 68, 78, 78, 80, 80, 91, 91, 103, 103, 131, 131, 132, 132, 163, 163, 182, 182, 237, 237, 257, 257, 266, 266, 277, 277]}, "(0, 0, ζ)": {"ζ = 0": [0, 0, 0, 36, 39, 44, 48, 49, 55, 58, 58, 65, 70, 74, 77, 84, 91, 91, 92, 102, 124, 126, 136, 150, 170, 180, 188, 188, 189, 195, 203, 226, 257, 263, 295, 306], "ζ = 1/4*": [15, 16, 32, 36, 37, 47, 47, 48, 54, 57, 57, 67, 67, 69, 76, 83, 89, 89, 100, 103, 122, 124, 135, 148, 172, 178, 188, 188, 190, 194, 208, 224, 258, 263, 299, 307], "ζ = 1/2": [27, 27, 29, 29, 47, 47, 52, 52, 57, 57, 62, 62, 66, 66, 72, 72, 89, 89, 110, 110, 116, 116, 142, 142, 175, 175, 188, 188, 192, 192, 217, 217, 261, 261, 305, 305]}}, "density_of_states": {"bin_width_cm-1": 20, "percent_of_modes": [0, 8, 17, 15, 13, 5, 8, 0, 4, 7, 4, 3, 4, 8, 2, 0]}, "mean_frequency_cm-1": 127, "mean_frequency_by_element_cm-1": {"Au": 81, "Al": 217}, "debye_temperature_of_the_mean_frequency_K": 243, "widest_gap_cm-1": 13, "branch_groups": [{"branches": 24, "range_cm-1": [0, 150], "kinetic_energy_percent": {"Au": 96}}, {"branches": 12, "range_cm-1": [163, 307], "kinetic_energy_percent": {"Al": 91}}], "zero_point_energy_meV_per_atom": 23.6, "vibrational_free_energy_meV_per_atom": {"50 K": 22, "100 K": 15, "200 K": -13, "298 K": -53, "600 K": -217, "1000 K": -494}, "vibrational_entropy_J_per_K_mol_atoms": {"50 K": 8.5, "100 K": 19.1, "200 K": 33.7, "298 K": 43.0, "600 K": 60.1, "1000 K": 72.7}, "isochoric_heat_capacity_J_per_K_mol_atoms": {"50 K": 12.0, "100 K": 18.6, "200 K": 22.8, "298 K": 23.9, "600 K": 24.7, "1000 K": 24.8}, "isochoric_specific_heat_at_298_K_J_per_g_K": 0.17, "mean_on_site_force_constant_N_per_m": {"Au": 97, "Al": 80}, "rms_displacement_along_one_axis_at_298_K_Å": {"Au": 0.105, "Al": 0.109}, "rms_displacement_along_one_axis_at_0_K_Å": {"Au": 0.036, "Al": 0.058}, "rms_displacement_by_axis_at_298_K_Å": {"Au": {"a": 0.104, "b": 0.118, "c": 0.092}, "Al": {"a": 0.113, "b": 0.106, "c": 0.107}}}, "ground_state": {"method": "r²SCAN", "program": "dft", "energy_above_hull_meV_per_atom": 5, "magnetic_order": "none"}, "notes_on_the_results": {"notes": ["The zone's boundary is listed only where a wave doubles the cell. The softest mode there has 96% of its kinetic energy on Au, and moves the atoms mostly along a. Au moves furthest."]}, "run_times": {"this_property": ["r²SCAN single point, 69 runs: from 21 s (12 atoms, 512 k-points) to 6.6 min (48 atoms, 128 k-points) on 16 vCPUs, summing to 2.8 h.", "phonopy, phonon spectrum and thermal properties from given force constants (12 atoms): 2 s on 4 vCPUs (Intel Xeon).", "phonopy, phonon density of states from given force constants (12 atoms): 1 s on 4 vCPUs (Intel Xeon).", "phonopy, phonon dispersion from given force constants (12 atoms): 1 s on 4 vCPUs (Intel Xeon).", "Together these used 45 vCPU-hours."]}}